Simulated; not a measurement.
{"series": "Core levels after adsorption of SiHCl3 on the metals, nitrides and oxides that meet in selective deposition", "what_changes": "the surface", "about": "These values are gathered from the members' own records, and the series may have further members that aren't given here. A pair of members is compared in the methods that have both. The methods disagree on it if two put it in opposite orders, each by more than any stated margin, and it's otherwise too close to tell if one is within that margin. Signs are counted likewise. A percentage is null where the mean size is within the margin. Agreement between methods doesn't show that they're right.", "quantities": [{"quantity": "Si 2p3/2 binding energy from the Fermi level, in eV", "methods_and_checks": ["Plane-wave PAW DFT in VASP 6.6.1, as the difference of total energies with and without a core hole, corrected on a surface for the hole's periodic images. Each functional takes the same structure, which r²SCAN+rVV10 in our DFT code relaxed, mostly from a learned potential's proposal. Each element's binding energies are tied to one measured line, so the functionals' agreement on their size shows little, and it's their changes between members that test them. The runs have a frozen core, and on our test molecules r²SCAN's 2p shifts of Al, Si, P and S were on average 6 to 7% larger than all-electron PySCF's, by up to 0.6 eV, and some metals' were off by as large a share or more. A small shift whose initial- and final-state parts nearly cancel can be off by a larger one. A member with unlike atoms of an element gives the sort that its note names. Unless the quantity names an element, that atom can be of another element from one member to the next, as the one that binds comes first. Outside metals each face has its own zero, its vacuum level, so a change of binding energy between faces includes that of their potentials, and spectra wouldn't show it as it stands. Members can differ in their site and coverage, and their own records have the known errors."], "members": [{"member": "bare Ru(0001)", "note": "2p3/2 of Si in SiHCl3, bonded to H and 3 Cl; its sort is unchecked against measurements", "r²SCAN": 103.07, "RPBE": 102.79, "PBEsol": 102.74}, {"member": "bare Mo(110)", "note": "2p3/2 of Si in SiHCl3, bonded to H and 3 Cl; its sort is unchecked against measurements", "r²SCAN": 103.08, "RPBE": 102.81, "PBEsol": 102.78}, {"member": "bare W(110)", "note": "2p3/2 of Si in SiHCl3, bonded to H and 3 Cl; its sort is unchecked against measurements", "r²SCAN": 103.05, "RPBE": 102.79, "PBEsol": 102.77}, {"member": "bare TiN(100)", "note": "2p3/2 of Si in SiHCl3, bonded to H and 3 Cl, and to N of the surface; its sort is unchecked against measurements", "r²SCAN": 101.94, "RPBE": 101.79, "PBEsol": 101.8}], "agreement": {"margin": 0.1, "all methods": {"on_each_member's_sign": {"agree": 4, "disagree": 0}, "on_each_pair's_order": {"agree": 3, "disagree": 0, "too_close_to_tell": 3}}, "RPBE against r²SCAN": {"on_each_member's_sign": {"agree": 4, "disagree": 0}, "on_each_pair's_order": {"agree": 3, "disagree": 0, "too_close_to_tell": 3}, "mean_difference": -0.24, "mean_absolute_difference_as_percent_of_the_mean_size": 0.2, "mean_absolute_difference_in_changes_between_members_as_percent_of_their_mean_size": 11.6}, "PBEsol against r²SCAN": {"on_each_member's_sign": {"agree": 4, "disagree": 0}, "on_each_pair's_order": {"agree": 3, "disagree": 0, "too_close_to_tell": 3}, "mean_difference": -0.262, "mean_absolute_difference_as_percent_of_the_mean_size": 0.3, "mean_absolute_difference_in_changes_between_members_as_percent_of_their_mean_size": 17.2}}}, {"quantity": "shift from free SiHCl3's Si bonded to H and 3 Cl, in eV", "methods_and_checks": ["Plane-wave PAW DFT in VASP 6.6.1, as the difference of total energies with and without a core hole, corrected on a surface for the hole's periodic images. Each functional takes the same structure, which r²SCAN+rVV10 in our DFT code relaxed, mostly from a learned potential's proposal. Each element's binding energies are tied to one measured line, so the functionals' agreement on their size shows little, and it's their changes between members that test them. The runs have a frozen core, and on our test molecules r²SCAN's 2p shifts of Al, Si, P and S were on average 6 to 7% larger than all-electron PySCF's, by up to 0.6 eV, and some metals' were off by as large a share or more. A small shift whose initial- and final-state parts nearly cancel can be off by a larger one. A member with unlike atoms of an element gives the sort that its note names. Unless the quantity names an element, that atom can be of another element from one member to the next, as the one that binds comes first. Outside metals each face has its own zero, its vacuum level, so a change of binding energy between faces includes that of their potentials, and spectra wouldn't show it as it stands. Members can differ in their site and coverage, and their own records have the known errors."], "members": [{"member": "bare Ru(0001)", "note": "2p3/2 of Si in SiHCl3, bonded to H and 3 Cl; counted from free SiHCl3's Si bonded to H and 3 Cl; its sort is unchecked against measurements", "r²SCAN": -1.43, "RPBE": -1.67, "PBEsol": -1.47}, {"member": "bare Mo(110)", "note": "2p3/2 of Si in SiHCl3, bonded to H and 3 Cl; counted from free SiHCl3's Si bonded to H and 3 Cl; its sort is unchecked against measurements", "r²SCAN": -1.83, "RPBE": -2.07, "PBEsol": -1.86}, {"member": "bare W(110)", "note": "2p3/2 of Si in SiHCl3, bonded to H and 3 Cl; counted from free SiHCl3's Si bonded to H and 3 Cl; its sort is unchecked against measurements", "r²SCAN": -1.58, "RPBE": -1.85, "PBEsol": -1.7}, {"member": "bare TiN(100)", "note": "2p3/2 of Si in SiHCl3, bonded to H and 3 Cl, and to N of the surface; counted from free SiHCl3's Si bonded to H and 3 Cl; its sort is unchecked against measurements", "r²SCAN": -4.9, "RPBE": -4.91, "PBEsol": -4.68}], "agreement": {"margin": 0.1, "all methods": {"on_each_member's_sign": {"agree": 4, "disagree": 0}, "on_each_pair's_order": {"agree": 6, "disagree": 0}}, "RPBE against r²SCAN": {"on_each_member's_sign": {"agree": 4, "disagree": 0}, "on_each_pair's_order": {"agree": 6, "disagree": 0}, "mean_difference": -0.19, "mean_absolute_difference_as_percent_of_the_mean_size": 7.8, "mean_absolute_difference_in_changes_between_members_as_percent_of_their_mean_size": 7.3}, "PBEsol against r²SCAN": {"on_each_member's_sign": {"agree": 4, "disagree": 0}, "on_each_pair's_order": {"agree": 6, "disagree": 0}, "mean_difference": 0.0075, "mean_absolute_difference_as_percent_of_the_mean_size": 4.2, "mean_absolute_difference_in_changes_between_members_as_percent_of_their_mean_size": 9.7}}}, {"quantity": "Cl 2p3/2 binding energy from the Fermi level, in eV", "methods_and_checks": ["Plane-wave PAW DFT in VASP 6.6.1, as the difference of total energies with and without a core hole, corrected on a surface for the hole's periodic images. Each functional takes the same structure, which r²SCAN+rVV10 in our DFT code relaxed, mostly from a learned potential's proposal. Each element's binding energies are tied to one measured line, so the functionals' agreement on their size shows little, and it's their changes between members that test them. The runs have a frozen core, and on our test molecules r²SCAN's 2p shifts of Al, Si, P and S were on average 6 to 7% larger than all-electron PySCF's, by up to 0.6 eV, and some metals' were off by as large a share or more. A small shift whose initial- and final-state parts nearly cancel can be off by a larger one. A member with unlike atoms of an element gives the sort that its note names. Unless the quantity names an element, that atom can be of another element from one member to the next, as the one that binds comes first. Outside metals each face has its own zero, its vacuum level, so a change of binding energy between faces includes that of their potentials, and spectra wouldn't show it as it stands. Members can differ in their site and coverage, and their own records have the known errors."], "members": [{"member": "bare Ru(0001)", "note": "2p3/2 of Cl in SiHCl3, bonded to Si, and to Ru of the surface; its sort is unchecked against measurements", "r²SCAN": 200.78, "RPBE": 200.65, "PBEsol": 200.58}, {"member": "bare Mo(110)", "note": "2p3/2 of Cl in SiHCl3, bonded to Si, and to Mo of the surface; its sort is unchecked against measurements", "r²SCAN": 200.97, "RPBE": 200.83, "PBEsol": 200.78}, {"member": "bare W(110)", "note": "2p3/2 of Cl in SiHCl3, bonded to Si, and to W of the surface; its sort is unchecked against measurements", "r²SCAN": 200.83, "RPBE": 200.73, "PBEsol": 200.7}, {"member": "bare TiN(100)", "note": "2p3/2 of Cl in SiHCl3, bonded to Si, and to Ti of the surface; its sort is unchecked against measurements", "r²SCAN": 199.9, "RPBE": 199.78, "PBEsol": 199.76}], "agreement": {"margin": 0.1, "all methods": {"on_each_member's_sign": {"agree": 4, "disagree": 0}, "on_each_pair's_order": {"agree": 4, "disagree": 0, "too_close_to_tell": 2}}, "RPBE against r²SCAN": {"on_each_member's_sign": {"agree": 4, "disagree": 0}, "on_each_pair's_order": {"agree": 4, "disagree": 0, "too_close_to_tell": 2}, "mean_difference": -0.123, "mean_absolute_difference_as_percent_of_the_mean_size": 0.1, "mean_absolute_difference_in_changes_between_members_as_percent_of_their_mean_size": 4.0}, "PBEsol against r²SCAN": {"on_each_member's_sign": {"agree": 4, "disagree": 0}, "on_each_pair's_order": {"agree": 4, "disagree": 0, "too_close_to_tell": 2}, "mean_difference": -0.165, "mean_absolute_difference_as_percent_of_the_mean_size": 0.1, "mean_absolute_difference_in_changes_between_members_as_percent_of_their_mean_size": 8.0}}}, {"quantity": "shift from free SiHCl3's Cl bonded to Si, in eV", "methods_and_checks": ["Plane-wave PAW DFT in VASP 6.6.1, as the difference of total energies with and without a core hole, corrected on a surface for the hole's periodic images. Each functional takes the same structure, which r²SCAN+rVV10 in our DFT code relaxed, mostly from a learned potential's proposal. Each element's binding energies are tied to one measured line, so the functionals' agreement on their size shows little, and it's their changes between members that test them. The runs have a frozen core, and on our test molecules r²SCAN's 2p shifts of Al, Si, P and S were on average 6 to 7% larger than all-electron PySCF's, by up to 0.6 eV, and some metals' were off by as large a share or more. A small shift whose initial- and final-state parts nearly cancel can be off by a larger one. A member with unlike atoms of an element gives the sort that its note names. Unless the quantity names an element, that atom can be of another element from one member to the next, as the one that binds comes first. Outside metals each face has its own zero, its vacuum level, so a change of binding energy between faces includes that of their potentials, and spectra wouldn't show it as it stands. Members can differ in their site and coverage, and their own records have the known errors."], "members": [{"member": "bare Ru(0001)", "note": "2p3/2 of Cl in SiHCl3, bonded to Si, and to Ru of the surface; counted from free SiHCl3's Cl bonded to Si; its sort is unchecked against measurements", "r²SCAN": -0.77, "RPBE": -1.0, "PBEsol": -0.84}, {"member": "bare Mo(110)", "note": "2p3/2 of Cl in SiHCl3, bonded to Si, and to Mo of the surface; counted from free SiHCl3's Cl bonded to Si; its sort is unchecked against measurements", "r²SCAN": -1.0, "RPBE": -1.24, "PBEsol": -1.07}, {"member": "bare W(110)", "note": "2p3/2 of Cl in SiHCl3, bonded to Si, and to W of the surface; counted from free SiHCl3's Cl bonded to Si; its sort is unchecked against measurements", "r²SCAN": -0.86, "RPBE": -1.1, "PBEsol": -0.98}, {"member": "bare TiN(100)", "note": "2p3/2 of Cl in SiHCl3, bonded to Si, and to Ti of the surface; counted from free SiHCl3's Cl bonded to Si; its sort is unchecked against measurements", "r²SCAN": -3.99, "RPBE": -4.1, "PBEsol": -3.92}], "agreement": {"margin": 0.1, "all methods": {"on_each_member's_sign": {"agree": 4, "disagree": 0}, "on_each_pair's_order": {"agree": 4, "disagree": 0, "too_close_to_tell": 2}}, "RPBE against r²SCAN": {"on_each_member's_sign": {"agree": 4, "disagree": 0}, "on_each_pair's_order": {"agree": 5, "disagree": 0, "too_close_to_tell": 1}, "mean_difference": -0.205, "mean_absolute_difference_as_percent_of_the_mean_size": 12.4, "mean_absolute_difference_in_changes_between_members_as_percent_of_their_mean_size": 4.1}, "PBEsol against r²SCAN": {"on_each_member's_sign": {"agree": 4, "disagree": 0}, "on_each_pair's_order": {"agree": 4, "disagree": 0, "too_close_to_tell": 2}, "mean_difference": -0.0475, "mean_absolute_difference_as_percent_of_the_mean_size": 5.0, "mean_absolute_difference_in_changes_between_members_as_percent_of_their_mean_size": 5.8}}}, {"quantity": "shift from the substrate's own line, of a surface atom that the species has changed, in eV", "methods_and_checks": ["Plane-wave PAW DFT in VASP 6.6.1, as the difference of total energies with and without a core hole, corrected on a surface for the hole's periodic images. Each functional takes the same structure, which r²SCAN+rVV10 in our DFT code relaxed, mostly from a learned potential's proposal. Each element's binding energies are tied to one measured line, so the functionals' agreement on their size shows little, and it's their changes between members that test them. The runs have a frozen core, and on our test molecules r²SCAN's 2p shifts of Al, Si, P and S were on average 6 to 7% larger than all-electron PySCF's, by up to 0.6 eV, and some metals' were off by as large a share or more. A small shift whose initial- and final-state parts nearly cancel can be off by a larger one. A member with unlike atoms of an element gives the sort that its note names. Unless the quantity names an element, that atom can be of another element from one member to the next, as the one that binds comes first. Outside metals each face has its own zero, its vacuum level, so a change of binding energy between faces includes that of their potentials, and spectra wouldn't show it as it stands. Members can differ in their site and coverage, and their own records have the known errors."], "members": [{"member": "bare Ru(0001)", "note": "3d5/2 of surface Ru bonded to 9 Ru, and to Cl of the species; its sort is unchecked against measurements", "r²SCAN": -0.33, "RPBE": -0.32, "PBEsol": -0.29}, {"member": "bare Mo(110)", "note": "3d5/2 of surface Mo bonded to 10 Mo, and to Cl of the species; its sort is unchecked against measurements", "r²SCAN": -0.17, "RPBE": -0.18, "PBEsol": -0.17}, {"member": "bare W(110)", "note": "4f7/2 of surface W bonded to 10 W, and to Cl of the species; its sort is unchecked against measurements", "r²SCAN": -0.19, "RPBE": -0.17, "PBEsol": -0.16}, {"member": "bare TiN(100)", "note": "2p3/2 of surface Ti bonded to 5 N, and to Cl of the species; its sort is unchecked against measurements", "r²SCAN": 0.0, "RPBE": -0.01, "PBEsol": -0.01}], "agreement": {"margin": 0.1, "all methods": {"on_each_member's_sign": {"agree": 3, "disagree": 0, "too_close_to_tell": 1}, "on_each_pair's_order": {"agree": 5, "disagree": 0, "too_close_to_tell": 1}}, "RPBE against r²SCAN": {"on_each_member's_sign": {"agree": 3, "disagree": 0, "too_close_to_tell": 1}, "on_each_pair's_order": {"agree": 5, "disagree": 0, "too_close_to_tell": 1}, "mean_difference": 0.0025, "mean_absolute_difference_as_percent_of_the_mean_size": 7.2, "mean_absolute_difference_in_changes_between_members_as_percent_of_their_mean_size": 10.9}, "PBEsol against r²SCAN": {"on_each_member's_sign": {"agree": 3, "disagree": 0, "too_close_to_tell": 1}, "on_each_pair's_order": {"agree": 5, "disagree": 0, "too_close_to_tell": 1}, "mean_difference": 0.015, "mean_absolute_difference_as_percent_of_the_mean_size": 11.6, "mean_absolute_difference_in_changes_between_members_as_percent_of_their_mean_size": 17.8}}}]}